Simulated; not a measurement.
{"formula": "K4Nb2S11", "space_group": "Pca2_1", "property": "relaxed structure and ground state", "method": {"name": "r²SCANh", "program": "dft", "in_general": "The crystal is relaxed with density functional theory in a plane-wave PAW code, using r²SCANh, a hybrid of r²SCAN with a tenth of exact exchange, with spin. DFT starts from a learned potential's guess (PET-MAD or PET-OMat) where that lies near the starting structure, and from the starting structure too where the guess goes far. A few collinear magnetic orders are tried wherever a moment survives, and the relaxation keeps the starting symmetry unless such an order lowers it. All this is at 0 K, for perfectly ordered crystals, without zero-point energy, spin–orbit coupling, a Hubbard U or long-range dispersion forces. Here r²SCAN relaxes each crystal first and searches its magnetic orders. r²SCANh then relaxes it again on a coarser k-mesh, and its energy is corrected to the usual mesh by the change that r²SCAN shows between the two. That leaves an error of about 2 meV per atom in an insulator, and up to 20 in a metal. Where both functionals give a crystal no moments and a gap of over 0.15 eV, and r²SCAN shows that the coarser mesh displaces its structure, that is corrected in the same way."}, "values": {"volume_Å3_per_atom": 26.42, "density_g_per_cm3": 2.57, "formation_energy_eV_per_atom": -1.098, "band_gap_eV": 2.27, "least_direct_gap_eV": 2.27, "magnetic_order": "none"}, "structure": {"cell": {"a": 13.268, "b": 7.486, "c": 18.085}, "sites": [["K", "4a", 0.0384, 0.2127, 0], ["K", "4a", 0.088, 0.1835, 0.2964], ["K", "4a", 0.2136, 0.7994, 0.1492], ["K", "4a", 0.2266, 0.6579, 0.8967], ["Nb", "4a", 0.0607, 0.2596, 0.7435], ["Nb", "4a", 0.1197, 0.2025, 0.5564], ["S", "4a", 0.0189, 0.4707, 0.6423], ["S", "4a", 0.0202, 0.0276, 0.6488], ["S", "4a", 0.046, 0.7587, 1.0006], ["S", "4a", 0.0639, 0.3984, 0.4517], ["S", "4a", 0.0844, 0.7463, 0.3056], ["S", "4a", 0.0989, 0.5785, 0.7293], ["S", "4a", 0.1596, 0.0159, 0.7986], ["S", "4a", 0.1792, 0.2585, 0.8507], ["S", "4a", 0.1873, 0.9744, 0.4946], ["S", "4a", 0.2381, 0.4079, 0.0735], ["S", "4a", 0.2427, 0.2315, 0.6599]], "relaxed_in": "r²SCANh", "starting_structure": "a measured one from the Crystallography Open Database", "before_relaxation": {"space_group": "Pca2_1", "cell": {"a": 13.107, "b": 7.471, "c": 17.966}, "sites": [["K", "4a", 0.0452, 0.2098, 0], ["K", "4a", 0.0868, 0.179, 0.2975], ["K", "4a", 0.2196, 0.805, 0.1467], ["K", "4a", 0.2297, 0.6535, 0.8939], ["Nb", "4a", 0.0589, 0.259, 0.7413], ["Nb", "4a", 0.1165, 0.2082, 0.5527], ["S", "4a", 0.0139, 0.4718, 0.6401], ["S", "4a", 0.019, 0.0261, 0.6455], ["S", "4a", 0.0513, 0.7569, 0.9962], ["S", "4a", 0.0571, 0.4064, 0.4484], ["S", "4a", 0.084, 0.744, 0.3036], ["S", "4a", 0.0963, 0.5806, 0.7279], ["S", "4a", 0.1587, 0.0143, 0.7973], ["S", "4a", 0.179, 0.2597, 0.8488], ["S", "4a", 0.1853, 0.9848, 0.4884], ["S", "4a", 0.2408, 0.4174, 0.0695], ["S", "4a", 0.2427, 0.2385, 0.656]]}}, "measured": ["Measured at 293 K: a = 13.107 Å, b = 7.471 Å and c = 17.966 Å (European Journal of Solid State and Inorganic Chemistry 33, 527, 1996; COD 4030817). The relaxed volume is 2.1% larger. In the measured cell, the relaxed fractional coordinates put every atom within 0.11 Å of its measured place."], "notes_on_the_results": {"notes": ["Relaxed K₄Nb₂S₁₁: space group Pca2_1, 68 atoms in the primitive cell, 26.42 Å³ per atom, 2.57 g/cm³", "Neighbours: K1 has 8 S at 3.30 to 3.89 Å and 1 Nb at 3.89 Å [3 more S at 4.05 to 4.10 Å]. K2 has 8 S at 3.25 to 3.61 Å [3 more S at 4.06 to 4.13 Å]. K3 has 10 S at 3.25 to 3.92 Å [2 more S at 4.29 to 4.32 Å]. K4 has 8 S at 3.07 to 3.71 Å [1 more S at 4.00 Å]. Nb1 and Nb2 have 7 S (6 at 2.23 to 2.51 and 1 at 2.86 to 2.87 Å) [distorted NbS₇ pentagonal bipyramid]. S1 and S11 have 1 S at 2.06 Å, 2 Nb (1 at 2.48 to 2.49 and 1 at 2.86 to 2.87 Å) and 2 K at 3.29 to 3.69 Å. S2 has 2 Nb at 2.50 Å (89° apart) and 4 K (3 at 3.33 to 3.42 and 1 at 3.92 Å). S3, S4, S6 and S8 have 1 S at 2.06 to 2.07 Å, 1 Nb at 2.44 to 2.51 Å (S–S–Nb 63 to 67°) and 3 K at 3.14 to 3.53 Å. S5 has 1 Nb at 2.23 Å and 4 K (3 at 3.07 to 3.33 and 1 at 3.89 Å). S7 has 1 S at 2.06 Å, 1 Nb at 2.46 Å (S–S–Nb 66°) and 4 K at 3.33 to 3.61 Å. S9 has 1 Nb at 2.23 Å and 3 K (1 at 3.17, 1 at 3.31 and 1 at 3.36 Å). S10 has 1 S at 2.06 Å, 1 Nb at 2.45 Å (S–S–Nb 66°) and 3 K (1 at 3.25, 1 at 3.30 and 1 at 3.71 Å). The shortest Nb–Nb distance is 3.50 Å.", "Formation energy: −1.098 eV per atom, from bcc K (space group Im-3m), bcc Nb (space group Im-3m) and orthorhombic S₈ (space group Fddd).", "Magnetism: no moments.", "r²SCAN had relaxed the crystal to 26.47 Å³ per atom.", "Band gap (r²SCANh): 2.27 eV, direct, at the zone-boundary point k = (0, 0.5, 0). The conduction bands are as low at a point near k = (0.22, 0.5, 0), to within 0.01 eV. On this structure r²SCAN's gap is 1.66 eV, and direct. Here k is in the reciprocal axes of the conventional cell."]}, "run_times": {"this_calculation": ["The learned potential PET-MAD, first guess at the structure, which DFT may not use (68 atoms): 13 s on 4 vCPUs (Intel Xeon).", "r²SCAN single point, 3 runs (68 atoms): from 45 s (30 k-points) to 1.8 min (6 k-points, spin-polarised) on 16 vCPUs, summing to 3.7 min.", "r²SCAN single point (68 atoms, 4 k-points): 30 s on 4 vCPUs (AMD EPYC).", "r²SCAN relaxation (68 atoms, 6 k-points, 8 steps): 77 s on 16 vCPUs (Intel Xeon).", "r²SCANh relaxation (68 atoms, 4 k-points, 7 steps): 4.0 min on 32 vCPUs (Intel Xeon).", "r²SCAN single point with band energies, 2 runs (68 atoms, 6 k-points): 59 s (bands at 29 k-points) and 2.2 min (bands at 26 k-points) on 16 vCPUs.", "r²SCANh single point with band energies (68 atoms, 4 k-points, bands at 1 k-point): 2.6 min on 32 vCPUs (AMD EPYC).", "Together these used 5.8 vCPU-hours."]}}